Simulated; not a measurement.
{"title": "HF breaking the Si–N back bond of (*N)₃SiF, on β-Si₃N₄(10-10) with 4.5 NH₂ and 4.5 NH per nm²", "sort": "cleavage of a back bond", "process": "chemical etching, by neutral molecules or atoms in a vacuum, with no ions, light or solvent", "equation": "(*N)₃SiF + HF(g) → (*N)₂SiF₂ + *NH", "notation": "A star marks an atom that is bound to the rest of the solid, a dot a dangling bond, and (g) one molecule or atom in the gas.", "surface": "β-Si₃N₄(10-10) with 4.5 NH₂ and 4.5 NH per nm². On the reacting Si atom, F took the place of NH₂.", "molecules": ["HF, hydrogen fluoride"], "series": [{"series": "A molecule breaks one of a surface atom's bonds (the proton's relay: none; the surface: β-Si₃N₄(10-10) with 4.5 NH₂ and 4.5 NH per nm²; the site: 1; the bond: to *N (a back bond); the atom's end groups: F; the atom's bonds to the solid: 3)", "what_changes": "the etchant", "here": "HF"}, {"series": "A molecule breaks one of a surface atom's bonds (the etchant: HF; the surface: β-Si₃N₄(10-10) with 4.5 NH₂ and 4.5 NH per nm²; the site: 1; the bond: to *N (a back bond); the atom's end groups: F; the atom's bonds to the solid: 3)", "what_changes": "the proton's relay", "here": "none"}, {"series": "A molecule breaks one of a surface atom's bonds (the etchant: HF; the proton's relay: none; the surface: β-Si₃N₄(10-10) with 4.5 NH₂ and 4.5 NH per nm²; the site: 1; the bond: to *N (a back bond); the atom's bonds to the solid: 3)", "what_changes": "the atom's end groups", "here": "F"}, {"series": "A molecule breaks one of a surface atom's bonds (the etchant: HF; the proton's relay: none; the atom's end groups: F; the atom's bonds to the solid: 3; the kind of bond: one to the solid)", "what_changes": "the surface and its site, and where an atom has unlike bonds the one that breaks", "here": "β-Si₃N₄(10-10) with 4.5 NH₂ and 4.5 NH per nm²; site 1; (*N)₃SiF; bond to *N (a back bond)"}, {"series": "A molecule breaks one of a surface atom's bonds (the etchant: HF; the proton's relay: none; the surface: β-Si₃N₄(10-10) with 4.5 NH₂ and 4.5 NH per nm²; the site: 1; the atom's end groups at first: F; the kind of bond: one to the solid; the earlier steps' gas: HF)", "what_changes": "the number of earlier steps on that atom", "here": "0, (*N)₃SiF, bond to *N (a back bond)"}], "method": {"slab": "The slab was cut from the bulk crystal, with six planes of Si. Its lowest layers are held at the bulk's places, and their cut bonds are capped with H. Its top was annealed with the learned potential PET-MAD-S 1.6, and r²SCAN+rVV10 then chose among several forms. For this record DFT relaxed all but the 48 held atoms of the slab's 118 (Si₃₆N₅₃H₂₈F), in a periodic cell of 11.56 by 11.56 Å at 98° (1.32 nm²) that is 22.5 Å high. The cell's sides and the held atoms' places were set beforehand, with our DFT code, another plane-wave PAW code.", "dft": "Plane-wave PAW DFT in VASP 6.6.1, with a cutoff of 500 eV, the Γ point alone, Gaussian smearing of 0.01 eV and a dipole correction. Each gas is one molecule in a box, at the same cutoff. The PAW datasets are VASP's F_GW_new, H_GW, N_GW_new and Si, whose projectors are applied in real space on slabs. Structures were converged on r²SCAN+rVV10's own forces, to 0.03 eV/Å unless a doubt says otherwise, by our optimiser, in which a learned potential only chooses the next point. Each energy is then a single point from a fresh start, with its total moment held at a whole number. Where a closed shell on a slab had orbitals that polarise easily, or a narrow gap, a start with opposed moments was tried too, and a triplet if that won, if the gap was narrow or, in r²SCAN+rVV10, if one atom had filled and empty levels close together. A molecule with a small gap was tried at other total moments. Other methods began from r²SCAN+rVV10's moments, and on a slab kept an open shell's total. The lowest state is given, and that search can miss a lower one. The values in HSE06-D3(BJ), rev-vdW-DF2 and RPBE are such single points on r²SCAN+rVV10's structures, and not those methods' own minima or saddles. RPBE has no dispersion term, so can put a state that dispersion binds, as it does a large adsorbed molecule, far too high. Short launches in RPBE start each run, seed its spins, and print the charges of r²SCAN+rVV10's orbitals, which they then hold still. Their energies and forces, of which VASP can warn, aren't used. HSE06's exact exchange is on VASP's coarser grid (PRECFOCK = Fast), which by an estimate puts about 1% of such cases off by 0.02 to 0.05 eV, or over 10% of a small value.", "search": "Paths were searched with the potential PET-MAD (PET-MAD-S 1.6, learned from r²SCAN without spin), with D3(BJ) added. From 3 choices of reacting atoms it relaxed 178 poses with the bonds half made, tried to climb from 9 of them to saddles, and drove the bonds from 16 other starts, and found 21 paths, repeats included. 3 of the lowest paths were then tried in DFT. The record gives one that runs downhill from the gas if there is one, and otherwise the lowest, preferring those without side reactions. Each saddle has a negative curvature in DFT, and was followed down on both sides. A lower path, or another reaction altogether, may exist. Any barrier between the gas and the path's start wasn't searched for in DFT. Beside those counts, a second search from 25 new starts, with another learned potential, offered DFT one further path. The lowest product was also sought by a second search, from new starts. Adsorbed forms were then sought again, by 114 relaxations on PET-MAD, this time also keeping those in which a proton passes to a base. Some began on the nearby NH₂ groups, which was only tried for hydrogen halides. DFT relaxed none of the new forms.", "clusters": "A value “on a cluster” is the slab's in HSE06-D3(BJ), plus the named method's less HSE06-D3(BJ)'s on H11F2N3Si3, which is cut from each structure around the reacting atoms, with H on its 10 cut bonds. A gas is its own cluster. Those runs are PySCF's, all-electron and scalar-relativistic (X2C), with density fitting and no counterpoise correction. The functionals are in x2c-TZVPPall with added diffuse functions, and the VV10 and rVV10 terms are evaluated on densities that were converged without them. CCSD(T) is on restricted Hartree–Fock orbitals in x2c-TZVPPall, with a frozen core, and without the empty natural orbitals that MP2 and HSE06 hardly fill. MP2 adds those orbitals and the step to x2c-QZVPPall with diffuse functions, without extrapolating. Whatever the cluster leaves out, such as most of a molecule's binding by dispersion, stays the hybrid's. As a test of the cut, the change from r²SCAN+rVV10 to HSE06-D3(BJ) in the barrier differs by 0.00 eV between cluster and slab, or 0% of that value. In six steps of deposition, ωB97M-V's values on a cluster lay a mean 0.07 eV (6%) from its values on the whole slab in our DFT code, mostly binding more, and 0.19 eV (25%) for one adsorption.", "zero_point_terms": "They are harmonic, from the vibrations of 9 atoms at and around the reacting bonds, with all the others held. DFT's are from central differences of 0.03 Å, which soften the turning of an X–H, so that a free H₂'s or HF's reads up to about 200i cm⁻¹. "}, "known_errors": ["Where 17 saddles from the same search were set against experiments, mostly for small molecules on silicon and metals, r²SCAN+rVV10's energy from the gas was off by 0.38 eV on average (70% of their mean size), and too low in 16. Against seven measured activation energies of eliminations from silanes, halodisilanes and germanes in the gas, r²SCAN+rVV10 with zero-point terms was off by 0.18 eV on average (8%), and missed our mark on the changes between like reactions (0.28 eV off, or about 100% of their mean size). On those molecules ωB97M-V (7%) and CCSD(T) (5%) met our marks. The highest step of one atom's removal didn't predict the measured activation energies of eight whole etches of Si and SiO₂, and missed our mark. Three of those, all by halogens or their atoms, had a stage for which no path to a stable product was found, and the other five were off by 0.8 eV on average (about 80%). These checks, and any counts of repeated searches, are from calculations in our DFT code, another code. The quickest 26 of 28 steps that were searched afresh in both codes had the same sort of outcome, though in one a search found only a part of the path. Their r²SCAN+rVV10 barriers and other energies differed by a mean 0.018 eV (under 2%), and by at most 0.05 eV but for two reaction energies (0.13 and 0.28 eV), whose searches probably found different products. The other 2 weren't compared.", "In a random 44 steps with a whole barrier, a harder search from another seed moved that by a mean 0.04 eV (3%), and lowered no highest saddle by over 0.05 eV, but in two it found only a barrier 0.3 or 0.5 eV (5 or 48%) higher. Of eight with a partial or stray path, it lowered one by 1.05 eV (75% of those barriers' mean). Of 11 with no barrier, it gave a saddle in one. ", "Energies are electronic ones, extrapolated to no smearing, with no zero-point, thermal or entropy terms and no spin–orbit coupling. They hold for this slab and coverage, and the slab's size wasn't varied for this case.", "A lower adsorbed form may still lie nearby. "], "doubts": ["Some of these results are doubtful; see the notes after them."], "reacting_bonds": {"mechanism_searched": "The reacting Si atom gains F, and the N atom from which it parts gains H.", "site_and_mechanism": "directly", "bonds_to_form": ["Si79–F119", "N65–H120"], "bonds_to_break": ["F119–H120", "Si79–N65"]}, "outcome": "One saddle was found on the path.", "values": [{"quantity": "barrier", "definition": "The energy of the saddle less that of the adsorbed complex. The path itself starts 0.49 eV above the latter, and no barrier between those two was calculated.", "eV": {"r²SCAN+rVV10": 1.87, "CCSD(T) on a cluster": 2.13, "HSE06-D3(BJ)": 1.98, "rev-vdW-DF2": 1.79, "RPBE": 1.87, "ωB97M-V on a cluster": 2.0}, "agreement": "The slab's 3 methods with dispersion span 0.19 eV, or 10% of r²SCAN+rVV10's value.", "zero_point_term_to_add_eV": {"r²SCAN+rVV10": -0.04}}, {"quantity": "saddle's energy from the gas", "definition": "The energy of the saddle less that of the reactants apart. It's negative where the saddle lies below the gas's level.", "eV": {"r²SCAN+rVV10": 0.92, "CCSD(T) on a cluster": 1.25, "HSE06-D3(BJ)": 1.08, "rev-vdW-DF2": 0.86, "RPBE": 1.27, "ωB97M-V on a cluster": 1.09}, "agreement": "The slab's 3 methods with dispersion agree on the sign, and span 0.22 eV, or 24% of r²SCAN+rVV10's value. RPBE, without dispersion, has the same sign as r²SCAN+rVV10.", "zero_point_term_to_add_eV": {"r²SCAN+rVV10": 0.01}}, {"quantity": "reverse barrier", "definition": "The energy of the saddle less that of the path's end.", "eV": {"r²SCAN+rVV10": 1.41, "CCSD(T) on a cluster": 1.56, "HSE06-D3(BJ)": 1.37, "rev-vdW-DF2": 1.23, "RPBE": 1.32, "ωB97M-V on a cluster": 1.45}, "agreement": "The slab's 3 methods with dispersion span 0.18 eV, or 13% of r²SCAN+rVV10's value.", "zero_point_term_to_add_eV": {"r²SCAN+rVV10": -0.11}}, {"quantity": "adsorption energy", "definition": "The energy of the adsorbed complex less that of the reactants apart. It's negative where the gas binds, before it reacts. Only places near the reacting sites were searched.", "eV": {"r²SCAN+rVV10": -0.95, "CCSD(T) on a cluster": -0.89, "HSE06-D3(BJ)": -0.91, "rev-vdW-DF2": -0.92, "RPBE": -0.61, "ωB97M-V on a cluster": -0.91}, "agreement": "The slab's 3 methods with dispersion agree on the sign, and span 0.04 eV, or 4% of r²SCAN+rVV10's value. RPBE, without dispersion, has the same sign as r²SCAN+rVV10.", "zero_point_term_to_add_eV": {"r²SCAN+rVV10": 0.06}}, {"quantity": "reaction energy", "definition": "The energy of the path's end less that of the reactants apart. It's negative where the step releases energy. The product is the minimum in which this path ends, and may not be the lowest.", "eV": {"r²SCAN+rVV10": -0.49, "CCSD(T) on a cluster": -0.31, "HSE06-D3(BJ)": -0.3, "rev-vdW-DF2": -0.36, "RPBE": -0.05, "ωB97M-V on a cluster": -0.36}, "agreement": "The slab's 3 methods with dispersion agree on the sign, and span 0.19 eV, or 39% of r²SCAN+rVV10's value. RPBE, without dispersion, has the same sign as r²SCAN+rVV10.", "zero_point_term_to_add_eV": {"r²SCAN+rVV10": 0.12}}, {"quantity": "reaction energy to the lowest product found", "definition": "The same equation's energy, to the lowest product of a separate search over sites and conformers, which a learned potential proposed and DFT relaxed. No path to that product was calculated. This case's series take this value. Its route or site: directly. In it N65 is bonded to H120, Si59 and Si58; Si79 is bonded to F119, F118, N69 and N67; F119 is bonded to Si79; H120 is bonded to N65.", "eV": {"r²SCAN+rVV10": -0.69, "HSE06-D3(BJ)": -0.49, "rev-vdW-DF2": -0.61, "RPBE": -0.3}, "agreement": "The slab's 3 methods with dispersion agree on the sign, and span 0.20 eV, or 29% of r²SCAN+rVV10's value. RPBE, without dispersion, has the same sign as r²SCAN+rVV10."}], "rate_constants": {"about": "log₁₀ of rates in s⁻¹ over one saddle at one site, by harmonic transition-state theory. Each takes its method's energies, and r²SCAN+rVV10's quantum vibrations of the atoms that the zero-point terms cover, with those under 50 cm⁻¹ raised to that. The spread is that of the methods with dispersion. It isn't the whole error, since tunnelling, other paths, anharmonic motion and the other atoms' entropy are left out. None is given where a barrier is too low for the theory, or from a molecule that the method binds by under 3kT. They haven't been checked against measurements, and aren't rates of growth or etching.", "tables": [{"of": "From the gas over the saddle. It's for a free site and an ideal gas at 1 Torr, and holds while adsorbed molecules mostly desorb again. None is given where they would mostly fill the site.", "rates": [{"celsius": 250, "log10_per_second": {"r²SCAN+rVV10": -6.3, "CCSD(T) on a cluster": -9.5, "HSE06-D3(BJ)": -7.8, "rev-vdW-DF2": -5.8, "RPBE": -9.7, "ωB97M-V on a cluster": -8.0}, "spread_in_decades": 3.7}, {"celsius": 600, "log10_per_second": {"r²SCAN+rVV10": -2.8, "CCSD(T) on a cluster": -4.6, "HSE06-D3(BJ)": -3.7, "rev-vdW-DF2": -2.4, "RPBE": -4.8, "ωB97M-V on a cluster": -3.7}, "spread_in_decades": 2.2}]}, {"of": "From the adsorbed complex over the saddle. The molecule can desorb instead, so this doesn't rank gases by how readily they react.", "rates": [{"celsius": 25, "log10_per_second": {"r²SCAN+rVV10": -18.7, "CCSD(T) on a cluster": -23.1, "HSE06-D3(BJ)": -20.5, "rev-vdW-DF2": -17.2, "RPBE": -18.6, "ωB97M-V on a cluster": -20.9}, "spread_in_decades": 5.9}, {"celsius": 250, "log10_per_second": {"r²SCAN+rVV10": -5.3, "CCSD(T) on a cluster": -7.8, "HSE06-D3(BJ)": -6.3, "rev-vdW-DF2": -4.5, "RPBE": -5.3, "ωB97M-V on a cluster": -6.6}, "spread_in_decades": 3.3}, {"celsius": 600, "log10_per_second": {"r²SCAN+rVV10": 1.8, "CCSD(T) on a cluster": 0.3, "HSE06-D3(BJ)": 1.2, "rev-vdW-DF2": 2.3, "RPBE": 1.9, "ωB97M-V on a cluster": 1.1}, "spread_in_decades": 2.0}]}, {"of": "Backwards from the path's end over the saddle.", "rates": [{"celsius": 25, "log10_per_second": {"r²SCAN+rVV10": -9.3, "CCSD(T) on a cluster": -11.8, "HSE06-D3(BJ)": -8.7, "rev-vdW-DF2": -6.3, "RPBE": -7.8, "ωB97M-V on a cluster": -10.0}, "spread_in_decades": 5.5}, {"celsius": 250, "log10_per_second": {"r²SCAN+rVV10": 0.3, "CCSD(T) on a cluster": -1.2, "HSE06-D3(BJ)": 0.6, "rev-vdW-DF2": 2.0, "RPBE": 1.1, "ωB97M-V on a cluster": -0.1}, "spread_in_decades": 3.2}, {"celsius": 600, "log10_per_second": {"r²SCAN+rVV10": 5.4, "CCSD(T) on a cluster": 4.5, "HSE06-D3(BJ)": 5.6, "rev-vdW-DF2": 6.4, "RPBE": 5.9, "ωB97M-V on a cluster": 5.1}, "spread_in_decades": 1.9}]}]}, "states": {"about": "All of these are r²SCAN+rVV10's, unless a key names another method. An atom's number is its place in the cell, and a bonded neighbour is any atom within about 1.3 times the sum of the covalent radii, which at a saddle can be a mere contact. Energies count from the surface before the step, with any arriving gas far away. An imaginary wavenumber is from DFT's curvature along a direction that the optimiser's model gave, so its size is roughly a lower limit. Stiff vibrations are the harmonic ones above 1300 cm⁻¹, of the atoms around the reacting bonds alone. A slab's gap and edges are those of the whole thin slab at its k-points, surface states and underside included, so they aren't the material's own. Where a molecule has no bound empty level, its LUMO is a state of its box. The dipole is the whole cell's, and is positive where its positive end is on top. Bader's charges are from VASP's smooth valence density, in basins that critic2 found, and in tests lay up to 0.23 e from those of our DFT code (about 6% of Si's, and 10% of H's). ", "in_order": [{"state": "the surface before the step", "is": "a minimum", "lengths_Å": {"Si79–N65": 1.71}, "bonded_neighbours_Å": {"N65": "Si79 1.71, Si59 1.74, Si58 1.74", "Si79": "F118 1.62, N69 1.70, N67 1.71, N65 1.71"}, "bader_charges_e": {"N65": -2.32, "Si79": 3.14}, "gap_eV": {"r²SCAN+rVV10": 4.27, "HSE06-D3(BJ)": 4.86}, "band_edges_from_the_vacuum_eV": {"r²SCAN+rVV10": {"highest_filled": -5.01, "lowest_empty": -0.74}, "HSE06-D3(BJ)": {"highest_filled": -5.67, "lowest_empty": -0.81}}, "dipole_e_Å": 0.5}, {"state": "the arriving gas", "is": "a molecule of HF", "lengths_Å": {"F119–H120": 0.92}, "stiff_vibrations_per_cm": [4055], "bonded_neighbours_Å": {"F119": "H120 0.92", "H120": "F119 0.92"}, "bader_charges_e": {"F119": -0.77, "H120": 0.77}, "homo_lumo_gap_eV": {"r²SCAN+rVV10": 9.72, "HSE06-D3(BJ)": 10.73}}, {"state": "the adsorbed complex", "is": "a minimum off the path, the lowest that was found with the gas whole, which may lie at another site", "energy_eV": -0.95, "lengths_Å": {"F119–H120": 1.03, "H120–N104": 1.48, "H120–Si81": 2.5}, "stiff_vibrations_per_cm": [2107], "bonded_neighbours_Å": {"Si81": "N72 1.72, N69 1.72, N64 1.73, N104 1.76", "N104": "H114 1.01, H111 1.02, Si81 1.76", "F119": "H120 1.03", "H120": "F119 1.03"}, "bader_charges_e": {"Si81": 3.1, "N104": -1.65, "F119": -0.82, "H120": 0.7, "sum over the atoms from the gas": -0.12}, "gap_eV": {"r²SCAN+rVV10": 4.16, "HSE06-D3(BJ)": 4.75}, "dipole_e_Å": 0.43}, {"state": "the path's start", "is": "a minimum", "energy_eV": -0.46, "lengths_Å": {"Si79–F119": 3.5, "N65–H120": 1.8, "F119–H120": 0.96, "Si79–N65": 1.75}}, {"state": "the saddle", "is": "a saddle", "energy_eV": 0.92, "lengths_Å": {"Si79–F119": 2.28, "N65–H120": 1.14, "F119–H120": 1.3, "Si79–N65": 1.91}, "angles_deg": {"H120–F119–Si79": 67, "N65–Si79–F119": 66, "F119–H120–N65": 141, "Si79–N65–H120": 85}, "imaginary_wavenumber_per_cm": 360, "stiff_vibrations_per_cm": [1948], "bonded_neighbours_Å": {"N65": "H120 1.14, Si58 1.80, Si59 1.82, Si79 1.91", "Si79": "F118 1.62, F119 2.28, N67 1.72, N69 1.73, N65 1.91", "F119": "Si79 2.28", "H120": "N65 1.14"}, "bader_charges_e": {"N65": -2.17, "Si79": 3.11, "F119": -0.8, "H120": 0.59, "sum over the atoms from the gas": -0.21}, "gap_eV": {"r²SCAN+rVV10": 4.37, "HSE06-D3(BJ)": 5.02}, "dipole_e_Å": 0.21}, {"state": "the path's end", "is": "a minimum", "energy_eV": -0.49, "lengths_Å": {"Si79–F119": 1.61, "N65–H120": 1.02, "F119–H120": 1.92, "Si79–N65": 2.84}, "stiff_vibrations_per_cm": [3444], "bonded_neighbours_Å": {"N65": "H120 1.02, Si58 1.73, Si59 1.73", "Si79": "F119 1.61, F118 1.61, N67 1.71, N69 1.71", "F119": "Si79 1.61", "H120": "N65 1.02"}, "bader_charges_e": {"N65": -2.0, "Si79": 3.17, "F119": -0.86, "H120": 0.46, "sum over the atoms from the gas": -0.41}, "gap_eV": {"r²SCAN+rVV10": 4.16, "HSE06-D3(BJ)": 4.75}, "dipole_e_Å": 0.49}]}, "structures": {"about": "Positions in Å of the reacting groups and the atoms that hold them, with the vacuum along +z. The minima and saddles are r²SCAN+rVV10's. The slab is periodic in its plane, so two bonded atoms may be printed a cell apart.", "the path's start": "Si58 -1.41 8.34 11.68; Si59 0.80 6.42 11.68; N65 0.23 7.99 12.26; N67 2.95 8.85 12.31; N69 0.77 10.76 12.31; Si79 1.35 9.23 12.77; F118 1.32 9.14 14.37; F119 -0.67 7.13 14.71; H120 -0.29 7.45 13.89", "the saddle": "Si58 -1.44 8.36 11.68; Si59 0.82 6.41 11.67; N65 0.22 8.00 12.30; N67 2.93 8.81 12.30; N69 0.74 10.72 12.25; Si79 1.43 9.31 12.96; F118 1.90 9.93 14.39; F119 0.67 7.86 14.55; H120 0.11 7.70 13.39", "the path's end": "Si58 -1.43 8.34 11.66; Si59 0.80 6.42 11.66; N65 0.17 7.94 12.18; N67 3.05 8.95 12.50; N69 0.86 10.85 12.49; Si79 1.89 9.83 13.40; F118 2.68 10.77 14.44; F119 1.14 8.90 14.47; H120 0.13 7.89 13.19"}, "notes_on_the_results": {"doubts": ["The path's start lies 0.49 eV above the adsorbed complex. No path up to it was converged, so a higher saddle may lie there."]}, "run_times": ["search for the lowest product with the learned potential PET-MAD and D3(BJ) (120 atoms): 518 s on 16 vCPUs (AMD EPYC).", "search for the step's paths with the learned potential PET-MAD and D3(BJ) (120 atoms): 3,403 s on 16 vCPUs (AMD EPYC).", "starts for a second search with the learned potential PET-MAD and D3(BJ) (120 atoms): 403 s on 8 vCPUs (AMD EPYC).", "searches for saddles and their ends with a learned potential, and not DFT (120 atoms): 38 s on one shared H100.", "single points on a second search's paths with the learned potential PET-MAD and D3(BJ) (120 atoms): 52 s on 4 vCPUs (Intel Xeon).", "first guesses at the step's saddles with the learned potential PET-MAD and D3(BJ) (120 atoms): 334 s on 16 vCPUs (Intel Xeon).", "relaxations with a learned potential, and not DFT (120 atoms): 54 s on one shared H100.", "checks of the proposed structures with the learned potential PET-MAD and D3(BJ) (120 atoms): 35 s on 8 vCPUs (AMD EPYC).", "search for adsorbed complexes with the learned potential PET-MAD and D3(BJ) (120 atoms): 600 s on 16 vCPUs (AMD EPYC).", "single points of a molecule or a capped cluster in HSE06-D3(BJ), ωB97M-V, r²SCAN+rVV10, in a triple-zeta basis, in PySCF, 5 runs (2 to 19 atoms): 10 to 134 s each on 8 vCPUs (AMD EPYC).", "CCSD(T) of a molecule or a capped cluster in a triple-zeta basis, with MP2 in a quadruple-zeta one, in PySCF, 4 runs (17 to 19 atoms): 217 to 374 s each on 16 vCPUs (AMD EPYC, Intel Xeon).", "CCSD(T) of a molecule or a capped cluster in a triple-zeta basis, with MP2 in a quadruple-zeta one, in PySCF (2 atoms): 10 s on 8 vCPUs (AMD EPYC)."]}